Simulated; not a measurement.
{"formula": "Ca3Ir4In7", "space_group": "C2/m", "property": "orbital make-up of the electronic states", "method": {"name": "r²SCAN, with Löwdin's projections of the states", "program": "our DFT code", "known_error": "In our tests on 61 crystals, our DFT code and VASP agreed within 0.05 eV on a centre and 1 point on a share nine times in ten, but another choice of orbitals often changes a share by 10 to 60% of itself, and typically moves a centre by 0.1 eV, or by 0.3 for an early metal's d and 0.7 for a metal's p."}, "notes": ["Our DFT code projects the states on free atoms' orbitals, made orthogonal by Löwdin's method, and our own script averages over energy, so counts and shares are approximate.", "A shell's centre is the mean energy of the middle 80% of its filled states, over all its element's atoms, and its marks are the means around their 10% and 90% points. Its count includes its share of the bonds, so a formally empty shell has one too.", "Energies are from the Fermi level, and states are counted down to −12 eV, or −17 for In 5s and In 5p. A shell may have gaps between its marks, so its centre is a mean and needn't be a level. Weight in a distant band can pull a mark far out, and the centre too.", "Densities of states are of both spins, and are converged to about 5%, except beside narrow peaks and in dips. Those at the Fermi level are averaged over about 0.1 eV, so beside a steep edge they take in its tail.", "The rest of the states lies in shells that aren't named, such as most elements' outer s, or in no orbital, as between the atoms. Most metals' empty p shells aren't projected on, so their neighbours' counts and shares take in part of that weight.", "The empty d shell of Ca is projected on for the shares, and not for the counts.", "The d shell of Ca is wide enough to take in part of the neighbours' states, so its weight at the Fermi level can be too high.", "These states are calculated without spin–orbit coupling, which would split In 5p and Ir 5d."], "values": {"filled_shells": {"Ir 5d": {"electrons_per_atom": 8.3, "centre_eV": -2.15, "lower_mark_eV": -3.7, "upper_mark_eV": -1.0}, "In 5s": {"electrons_per_atom": 1.2, "centre_eV": -5.92, "lower_mark_eV": -8.5, "upper_mark_eV": -2.1}, "In 5p": {"electrons_per_atom": 2.2, "centre_eV": -3.22, "lower_mark_eV": -6.9, "upper_mark_eV": -0.6}}, "states_at_the_fermi_level_per_eV_per_atom": 0.45, "mean_states_per_eV_per_atom_in_ranges_from_the_fermi_level": {"−1.5 to 0 eV": 0.54, "−0.3 to 0 eV": 0.46, "0 to 0.3 eV": 0.47, "0 to 1.5 eV": 0.45}, "shares_at_the_fermi_level_percent": {"In 5p": 40, "Ir 5d": 35, "Ca 3d": 12, "In 5s": 6, "the rest": 8}, "states_at_the_fermi_level_per_eV_per_atom_of_its_element": {"Ca 3d": 0.25, "Ir 5d": 0.54, "In 5s": 0.051, "In 5p": 0.35}}, "structure": {"cell": {"a": 16.545, "b": 4.446, "c": 9.987, "beta": 122.75}, "sites": [["Ca", "2a", 0, 0, 0], ["Ca", "4i", 0.3056, 0, 0.2928], ["Ir", "4i", 0.1133, 0, 0.8233], ["Ir", "4i", 0.3345, 0, 0.7206], ["In", "2c", 0, 0, 0.5], ["In", "4i", 0.1656, 0, 0.4287], ["In", "4i", 0.3131, 0, 0.9691], ["In", "4i", 0.497, 0, 0.7249]], "relaxed_in": "r²SCAN", "starting_structure": "a calculated one from the Alexandria database"}, "ground_state": {"method": "r²SCAN", "program": "our DFT code", "energy_above_hull_meV_per_atom": 77, "magnetic_order": "none"}, "notes_on_the_results": {"notes": ["Within 1.5 eV of the Fermi level the density of states, per eV and atom and averaged over about 0.1 eV, is highest (0.99) at the lower end of that range. Within 1.5 eV of the Fermi level it is lowest (0.35) at +1.25 eV."]}, "run_times": {"this_property": ["Our DFT code, r²SCAN single point with density of states, 2 runs (14 atoms, 9×9×9 k-mesh, 16×16×16 k-mesh for the density of states): 2.6 to 6.6 min each on 16 vCPUs.", "Of these, the runs added for the analysis of the shells (methods run: r²SCAN) used 1.8 vCPU-hours.", "Of these, the runs added for the analysis of the Fermi level (methods run: r²SCAN) used 42 vCPU-minutes.", "A calculation may also rest on runs that weren't added for it."]}}